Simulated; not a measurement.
{"formula": "RbBBr4", "space_group": "Pmn2_1", "property": "refractive index and optical absorption", "method": {"name": "r²SCAN+rVV10 by independent particles, moved to HSE06's gap, without excitons, local fields, phonons or spin–orbit coupling", "program": "dft", "known_error": "In our tests on 54 crystals with direct gaps over 1.2 eV, it missed the refractive index measured below the gap by 3% on average, while Abbe numbers were about a quarter too high, and absorption near the edge was often only half the measured."}, "notes": ["The onsets rest on HSE06's gap, which is too narrow in such halides, and leave out excitons, which lower a real edge and so take back part of that error. In our tests on five, that gap lay from 1.5 eV under the measured edge of absorption to 0.3 above it.", "Coordinates of k are in the reciprocal axes of the conventional cell.", "The remaining notes are on the crystal's structure and ground state.", "The gap of a halide in r²SCAN+rVV10 is typically 25 to 35% too narrow, by our tests."], "caution": "Some of these results are doubtful; see the notes after them.", "values": {"refractive_index_at_long_wavelengths": 1.72, "electronic_permittivity": 2.97, "refractive_index_at_589_nm": 1.75, "refractive_index_at_589_nm_by_polarisation": {"along a": 1.74, "along b": 1.75, "along c": 1.76}, "birefringence_at_long_wavelengths": 0.02, "birefringence_at_589_nm": 0.021, "abbe_number": 40, "onset_of_direct_absorption_at_1_per_μm_eV": 6.24, "onset_above_band_gap_eV": 0.31, "onset_of_direct_absorption_at_10_per_μm_eV": 6.64, "direct_absorption_at_589_nm_per_μm": 0, "efficiency_of_an_ideal_solar_cell_0.5_μm_thick_by_direct_absorption_percent": 0.0}, "structure": {"cell": {"a": 9.532, "b": 5.999, "c": 6.775}, "sites": [["Rb", "2a", 0, 0.1895, 0], ["B", "2a", 0, 0.8217, 0.4547], ["Br", "2a", 0, 0.1572, 0.4861], ["Br", "2a", 0, 0.6921, 0.7309], ["Br", "4b", 0.1705, 0.7237, 0.2978]], "relaxed_in": "r²SCAN+rVV10", "starting_structure": "a calculated one from the Open Quantum Materials Database"}, "ground_state": {"method": "r²SCAN+rVV10", "program": "dft", "energy_above_hull_meV_per_atom": 16, "magnetic_order": "none"}, "notes_on_the_results": {"notes": ["Every transition is moved up by 0.86 eV, which makes the least direct gap 6.05 eV, as in HSE06. The band gap in HSE06 is 5.93 eV, and without phonons nothing is absorbed between the two.", "The transition across r²SCAN+rVV10's least direct gap, at the zone-boundary point k = (0, 0.5, 0), is weak: its Kane energy 2|p|²/m is 0.02 eV, as a mean over polarisations (0.00 along a, 0.07 along b and 0.00 along c). That is summed over the 2 transitions within about 0.03 eV of the lowest. The first transition at that point whose mean Kane energy is 1 eV or more lies 1.05 eV higher.", "Some polarisation reaches 1 per μm at 6.22 eV, and at 6.31 eV all of them do, a spread of 0.09 eV. By axis, it is first reached at 6.22 eV along a, 6.31 eV along b and 6.26 eV along c.", "Up to 13 eV, the mean ε₂, smoothed by 0.1 eV, has peaks of 4.4 at 8.5 eV, 5.8 at 10.0 eV and 4.7 at 10.9 eV.", "Spin–orbit coupling, which is left out, narrows the band gap by 0.08 eV, and may move the onsets by as much.", "The remaining notes are on the crystal's structure and ground state.", "The crystal lies 16 meV per atom above another structure of this formula, one built by analogy with a form of RbBCl₄, in space group Pnma."]}, "run_times": {"this_property": ["HSE06 single point with band energies (12 atoms, 18 k-points, bands at 8 k-points): 28 s on 16 vCPUs (Intel Xeon).", "r²SCAN+rVV10 single point with independent-particle optics (12 atoms, 54 k-points, 108 bands, k·p interpolation between the k-points): 85 s on 4 vCPUs (Intel Xeon).", "r²SCAN+rVV10 single point with independent-particle optics (12 atoms, 54 k-points, 1 k-point for the optics, 37 empty bands): 46 s on 4 vCPUs (Intel Xeon).", "Together these used 16 vCPU-minutes."]}}